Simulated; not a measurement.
{"material": "A free film of wurtzite (P6₃mc) ZnO with (0001) faces, 10 layers of cations thick, in a 2×2 cell, at its crystal's own lattice, with 2 × (F⁻ added on the polarisation's positive face and H⁺ added on its negative one) in the cell", "series": ["A free film of wurtzite (P6₃mc) ZnO with (0001) faces, 10 layers of cations thick, in a 2×2 cell, at its crystal's own lattice. What changes is what cancels the polarisation's bound charge.", "A free film of wurtzite (P6₃mc) ZnO with (0001) faces, in a 2×2 cell, at its crystal's own lattice, with 2 × (F⁻ added on the polarisation's positive face and H⁺ added on its negative one) in the cell. What changes is the thickness."], "method": "Plane-wave PAW DFT in VASP 6.6.1, with static nuclei and a 600 eV cutoff, on a neutral periodic film of Zn40O40F2H2 with 14 Å of vacuum and a dipole correction. It was cut from the crystal's r²SCAN+rVV10 structure (indexed on a cell of 3.231, 3.231 and 5.200 Å at 90.0°, 90.0° and 120.0°), with a face of 6.461 × 6.461 Å at 60.0°. Energies are on a 3×3 k-mesh. Levels are on a 3×3 one with Γ, which can miss a band's edge, and so are HSE06's energies, as differences from r²SCAN+rVV10's. One-shot HSE06 is HSE06's energy and levels on r²SCAN+rVV10's orbitals, without self-consistency. There is no vibrational energy, substrate or electrode. The learned potential PET-MAD, with an electrostatic term of ours, relaxed 798 arrangements of a face on 1 cut of the crystal, with the inside held, and then 12 whole films. With its steps, r²SCAN+rVV10 relaxed 1 structure. No larger cell was searched, and no other phase unless the film fell into it. Its cations were cut only as they can be in the face's smallest cell. Every atom was free, with no symmetry. The other functionals' values are single points on that structure and on its crystal's. By our own marks, a film keeps its phase if at most a twentieth of its middle layers' bonds break, as few are new, and as vectors they lie within 0.28 Å of the crystal's on average. A bond that moves by over 1.2 Å counts as broken.", "known_errors": ["We have no measured energy for this sort of ending.", "The crystals' ionisation energies in HSE06, one-shot or self-consistent, against 9 from photoemission on oxides and GaN: 7% off on average (our mark is 10%), and 3 are too large in size; the changes between them are 71% off (mark 50%), and 24 of 27 go the right way. This missed our marks.", "A search with twice the effort, from another seed, found a lower form, by over 0.02 J/m², in 3 of 34 films with an ending or moved ions that keep their phase. The largest gain was 0.09 J/m², or 8% of their mean surface energy.", "The records give the forms so found, but a film with no such start may have missed as much.", "With hydrogen on the faces, the levels depend on which of several nearly tied arrangements is lowest. In 33 of our first 94 watered films with several forms, those within 0.1 eV of each other differed by over 0.5 eV in the vacuum's step, and by up to 1.9 eV, or 30% of an ionisation energy.", "In PBEsol, Quantum ESPRESSO's energies for each area differ from VASP's by 1.1% on average, in 82 of our bare films.", "On average over the 27 of our bare ZnO films that had both, one-shot HSE06 differs from self-consistent HSE06 by 0.4% in the energy for each area, +0.32 eV (+5.0%) in the ionisation energy and +0.09 eV (+3.4%) in the gap."], "thickness_at_the_crystal's_density_nm": 2.6, "r²SCAN+rVV10_phase": "Of the 80 bonds that its middle has as cut, it has broken 0, and it has made 0 new. As vectors they lie 0.02 Å from the crystal's. The coordination there is 4.0. So it keeps its phase.", "energies": {"about": "The film's energy over that of its crystal and the gases, for the area of its two faces, so it's their mean. The cell takes up 2 HF, as free molecules at 0 K.", "surface_energy_J_per_m2": {"r²SCAN+rVV10": 0.457, "r²SCAN": 0.315, "PBEsol": 0.324, "LDA": 0.377, "one-shot HSE06": 0.265, "spread_as_percent_of_the_main_value": 42}, "the_compound's_usual_phase": "wurtzite (P6₃mc)", "the_film's_energy_over_that_phase's_crystal_and_the_gases_meV_per_cation": {"r²SCAN+rVV10": 51.5, "r²SCAN": 35.6, "PBEsol": 36.5, "LDA": 42.6, "one-shot HSE06": 30.0}, "energy_of_the_change_from_the_bare_film_eV": {"for": "each pair of charges", "r²SCAN+rVV10": -3.832, "r²SCAN": -3.82, "PBEsol": -3.331, "LDA": -3.356, "methods_agree_on_the_sign": "yes"}}, "r²SCAN+rVV10_stress": {"about": "The film's stress beyond its crystal's, as the mean of its two faces. It's positive where a face would shrink, and x is along the cell's first axis.", "surface_stress_N_per_m": {"xx": 1.38, "yy": 1.28, "xy": 0.08}}, "r²SCAN+rVV10_polarisation": {"the_crystal's_bound_charge_by_formal_charges": "1.92 e on each face of the cell (85 μC/cm²), positive on the top", "opposite_charge_of_the_moved_ions_e": 2, "cations'_mean_shift_against_the_anions_along_x_y_and_the_normal_A": {"in_the_crystal": [0.0, 0.0, 0.624], "in_the_film's_middle": [0.0, 0.001, 0.643]}, "about_that_shift": "The film's is the crystal's, plus the mean change in each middle cation's offset from the centre of the 5 anions that are its nearest in the unstrained crystal.", "that_shift_in_the_middle_along_the_crystal's_as_percent_of_it": 103}, "levels_eV": {"the_top's_vacuum_over_the_bottom's": {"r²SCAN+rVV10": 2.48, "r²SCAN": 2.5, "PBEsol": 2.47, "LDA": 2.52}, "about_the_edges": "Against the vacuum beside each face. The film's own edges are its last filled and first empty levels, wherever in the film they lie. The crystal's edges are those of the bulk, placed by the mean potential at the middle layers' cations, so they leave out surface states and confinement.", "the_film's_own_edges": {"r²SCAN+rVV10": {"top": {"ionisation_energy": 6.85, "electron_affinity": 5.93}, "bottom": {"ionisation_energy": 4.37, "electron_affinity": 3.44}, "gap": 0.92}, "one-shot HSE06": {"top": {"ionisation_energy": 7.91, "electron_affinity": 5.65}, "bottom": {"ionisation_energy": 5.43, "electron_affinity": 3.16}, "gap": 2.26}}, "the_crystal's_edges": {"r²SCAN+rVV10": {"top": {"ionisation_energy": 7.14, "electron_affinity": 5.96}, "bottom": {"ionisation_energy": 4.66, "electron_affinity": 3.47}, "gap": 1.18}, "one-shot HSE06": {"top": {"ionisation_energy": 8.2, "electron_affinity": 5.62}, "bottom": {"ionisation_energy": 5.72, "electron_affinity": 3.14}, "gap": 2.58}}, "a_triplet's_energy_over_this_state_in_r²SCAN+rVV10": "about 2.5. "}, "r²SCAN+rVV10_structure": {"about": "Coordinations are Hoppe's effective ones, with their weighted bond lengths. An anion's charge is Bader's, with its hydrogens'. A face's anions are those down to 1.2 Å under its outer layer of cations.", "space_group_within_0.05_A": "P1", "its_cut_leaves_two_like_faces": false, "the_crystal": {"coordination": 4.0, "bond_A": 1.969, "bader_charge_e": 1.27, "anions": ["8 O on 4 cations at 1.97 Å, -1.27 e"]}, "layers_of_cations_from_the_top": {"coordination": [4.3, 4.0, 4.0, 4.0, 4.0, 4.0, 4.0, 4.0, 4.0, 3.8], "bond_A": [2.02, 1.975, 1.971, 1.971, 1.971, 1.97, 1.971, 1.971, 1.972, 1.956], "bader_charge_e": [1.32, 1.27, 1.27, 1.27, 1.27, 1.27, 1.27, 1.27, 1.27, 1.26]}, "spacings_between_them_A": [2.604, 2.604, 2.608, 2.607, 2.608, 2.606, 2.608, 2.608, 2.615], "their_changes_from_the_crystal's_percent": [0.1, 0.2, 0.3, 0.3, 0.3, 0.2, 0.3, 0.3, 0.6], "each_face's_anions_and_any_foreign_ones_inside": {"top": ["2 F on 3 cations at 2.15 Å, -0.77 e", "4 O on 4 cations at 1.98 Å, -1.25 e"], "bottom": ["2 O on 3 cations at 1.89 Å, -1.25 e", "2 OH on 3 cations at 2.05 Å, -0.65 e"]}, "cell_A": [[6.461, 0.0, 0.0], [3.231, 5.596, 0.0], [0.0, 0.0, 40.3]], "fractional_positions": {"F": "0.9869 0.0304 0.8259; 0.4869 0.0304 0.8259", "Zn": "0.8238 0.8563 0.7988; 0.3238 0.8563 0.7988; 0.3450 0.3139 0.7926; 0.8450 0.3139 0.7926; 0.1702 0.6624 0.7344; 0.6702 0.6624 0.7344; 0.6697 0.1632 0.7278; 0.1697 0.1632 0.7278; 0.8384 0.8258 0.6673; 0.3384 0.8258 0.6673; 0.3343 0.3334 0.6657; 0.8343 0.3334 0.6657; 0.6699 0.1629 0.6020; 0.1699 0.1629 0.6020; 0.1684 0.6656 0.6015; 0.6684 0.6656 0.6015; 0.8355 0.3320 0.5373; 0.3355 0.3320 0.5373; 0.3354 0.8323 0.5369; 0.8354 0.8323 0.5369; 0.1686 0.1658 0.4724; 0.6686 0.1658 0.4724; 0.6688 0.6653 0.4724; 0.1688 0.6653 0.4723; 0.3351 0.8326 0.4077; 0.8349 0.8325 0.4077; 0.8351 0.3325 0.4077; 0.3350 0.3324 0.4077; 0.1690 0.6656 0.3431; 0.6690 0.1656 0.3430; 0.6685 0.6649 0.3429; 0.1686 0.1649 0.3429; 0.3349 0.3304 0.2785; 0.8349 0.8304 0.2785; 0.8376 0.3326 0.2780; 0.3377 0.8325 0.2780; 0.6823 0.1765 0.2142; 0.1822 0.6765 0.2142; 0.1604 0.1546 0.2126; 0.6604 0.6546 0.2126", "O": "0.1734 0.6568 0.7843; 0.6734 0.6568 0.7843; 0.1678 0.1682 0.7757; 0.6678 0.1682 0.7757; 0.8406 0.8216 0.7162; 0.3406 0.8216 0.7162; 0.3323 0.3382 0.7143; 0.8323 0.3382 0.7143; 0.6708 0.1604 0.6509; 0.1708 0.1604 0.6508; 0.1682 0.6660 0.6502; 0.6682 0.6660 0.6502; 0.8360 0.3305 0.5861; 0.3361 0.3306 0.5861; 0.3356 0.8312 0.5855; 0.8356 0.8312 0.5855; 0.1685 0.1660 0.5211; 0.6686 0.1660 0.5211; 0.6691 0.6648 0.5211; 0.1691 0.6648 0.5211; 0.3353 0.8323 0.4565; 0.8353 0.8323 0.4565; 0.8355 0.3321 0.4564; 0.3354 0.3320 0.4564; 0.1684 0.6659 0.3918; 0.6685 0.1658 0.3918; 0.6683 0.6658 0.3917; 0.1684 0.1657 0.3917; 0.3355 0.3321 0.3272; 0.8355 0.8320 0.3272; 0.8354 0.3318 0.3269; 0.3355 0.8317 0.3269; 0.6685 0.1639 0.2623; 0.1685 0.6639 0.2623; 0.1704 0.1653 0.2621; 0.6704 0.6653 0.2621; 0.3381 0.3324 0.1980; 0.8381 0.8324 0.1980; 0.3393 0.8336 0.1975; 0.8393 0.3336 0.1975", "H": "0.3398 0.3340 0.1741; 0.8398 0.8341 0.1741"}}, "run_times": ["a crystal's r²SCAN+rVV10 relaxation in VASP, with steps from PET-MAD (4 atoms): 283 s on 8 vCPUs (AMD EPYC).", "a search of the faces with the learned potential PET-MAD, 5 runs (20 to 84 atoms): 184 to 325 s each on 16 vCPUs (AMD EPYC, Intel Xeon).", "a film's r²SCAN+rVV10 relaxation in VASP, with steps from PET-MAD (84 atoms): 3,664 s on 32 vCPUs (AMD EPYC).", "relaxations with the learned potential PET-MAD (84 atoms): 53 s on 8 vCPUs (AMD EPYC).", "a film's single points in VASP, in r²SCAN+rVV10, r²SCAN, PBEsol and the LDA, with Bader's charges by critic2 (84 atoms): 4,013 s on 32 vCPUs (AMD EPYC).", "a film's r²SCAN+rVV10 single point in VASP, as a triplet (84 atoms): 3,706 s on 32 vCPUs (AMD EPYC).", "a film's one-shot HSE06 single point in VASP, after one in r²SCAN+rVV10 (84 atoms): 3,276 s on 32 vCPUs (Intel Xeon).", "a crystal's single points in VASP, in r²SCAN+rVV10, r²SCAN, PBEsol and the LDA, with Bader's charges by critic2 (16 atoms): 358 s on 16 vCPUs (Intel Xeon).", "a crystal's one-shot HSE06 single point in VASP, after one in r²SCAN+rVV10 (16 atoms): 521 s on 16 vCPUs (AMD EPYC).", "a crystal's single points in VASP, in r²SCAN+rVV10, r²SCAN, PBEsol and the LDA, with Bader's charges by critic2, 2 runs (4 atoms): 164 to 258 s each on 8 vCPUs (AMD EPYC).", "a crystal's one-shot HSE06 single point in VASP, after one in r²SCAN+rVV10 (4 atoms): 370 s on 8 vCPUs (AMD EPYC).", "a film's relaxation in VASP, with steps from PET-MAD, with no result: 3,206 s on 16 vCPUs (AMD EPYC).", "a film's r²SCAN+rVV10 relaxation in VASP, with steps from PET-MAD, 3 runs (20 atoms): 825 to 2,782 s each on 16 vCPUs (AMD EPYC).", "a film's single points in VASP, in r²SCAN+rVV10, r²SCAN, PBEsol and the LDA, with Bader's charges by critic2 (20 atoms): 1,555 s on 16 vCPUs (Intel Xeon).", "a film's r²SCAN+rVV10 single point in VASP, as a triplet (20 atoms): 1,450 s on 16 vCPUs (AMD EPYC).", "a molecule's r²SCAN+rVV10 relaxation in VASP, and its single points in the other functionals (2 atoms): 496 s on 16 vCPUs (AMD EPYC)."]}